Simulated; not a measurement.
{"material": "amorphous SiO₂/largely crystalline HfO₂ with an oxide layer of 75% Al and 25% Pb", "family": "dipole layers between amorphous silica and largely crystalline hafnia", "design": {"dopant": "Pb", "codopant": "Al", "share": 75}, "added_cations_1e14_per_cm2": {"Al": 5.44, "Pb": 1.81}, "method": "Learned potentials made this structure. NEP89 quenched the two films, and PET-MAD relaxed them, and then, with every mass set to 25 u, melted the middle of the stack at 5000 K, held it at 3200 K for 4.5 ps, cooled it to 1400 K in 9 ps and then to 100 K, and relaxed it. r²SCAN at 500 eV (PAW, Γ point, dipole correction) then relaxed it for up to 12 steps, towards 0.12 eV/Å. Atoms tagged 0 stayed where the potentials put them, and those tagged 2 moved as one body. The undoped stacks' and crystalline oxides' values were calculated beforehand in the DFT code, with the same PAW files. A threshold shift is the vacuum step of a blank, which is the same stack with a layer of HfO₂, less this stack's.", "check_against_measurements": "This method missed its check: for six elements, differences between mean shifts were 0.32 V off, where 0.25 was allowed and predicting no change gives 0.44. That supports a large change's direction, and not its size. The other quantities are unchecked. Measured with Al alone, in other stacks: +40 mV for each 10¹⁴/cm² (Suarez-Segovia et al., IEEE Electron Device Letters), and +0.12 V for 0.56 nm of its oxide (Zheng et al., IEEE Transactions on Electron Devices, 2022). No measured shift was compared for Pb.", "limits": "There is no silicon channel, gate metal or fixed charge, and the layer was put at the interface by hand. The potentials have no explicit long-range electrostatics. PET-MAD's energies favour large dipoles more than r²SCAN's do, so it probably exaggerates differences between layers. The slab's free faces can set its gap. The melt's height is fixed by an assumed volume for each oxide, which the added thickness mostly repeats.", "note": "This is one small glass. Its step scatters from glass to glass by 0.6 to 1.2 V, depending on the layer, so only the mean of many is a prediction. A state's shares are as the DFT code divides it among the atoms, and another division would give other shares.", "zero_of_the_shifts": "The blank only adds HfO₂ to HfO₂, which should shift nothing, yet its vacuum step lies 0.26 ± 0.05 V from that of the stack with no layer, for an unknown cause. So the zero of these shifts is unsure by about that much, and those from the blank were mostly more negative than the measured ones. This layer's mean shift is negative from the blank and positive from the stack with no layer, so the calculation doesn't show which way it moves a threshold.", "threshold_shift_of_all_cells_V": {"mean": -0.208, "standard_error": 0.081, "cells": 128, "mean_from_the_stack_with_no_layer": 0.057}, "r2SCAN": {"vacuum_step_hafnia_less_silica_eV": -1.235, "slab_gap_eV": 4.425, "highest_filled_state_shares": {"O": 0.93, "Si": 0.0, "Hf": 0.05, "Al": 0.01, "Pb": 0.0}, "lowest_empty_state_shares": {"O": 0.39, "Si": 0.0, "Hf": 0.6, "Al": 0.0, "Pb": 0.0}, "threshold_shift_V": -0.66, "largest_force_left_eV_per_angstrom": 0.064, "dopants": {"Al": {"effective_coordination_number": 4.08, "oxygen_bond_angstrom": 1.787, "share_of_its_oxygens_on_Si": 0.4, "share_of_its_oxygens_on_Hf": 0.6}, "Pb": {"effective_coordination_number": 3.35, "oxygen_bond_angstrom": 2.349, "share_of_its_oxygens_on_Si": 0.33, "share_of_its_oxygens_on_Hf": 0.67}}, "Si_O_Si_bridges": 43, "oxygens_on_one_Si": 10, "O_O_bonds": 0}, "structure_from_the_learned_potentials": {"cell_angstrom": [10.5, 10.5, 29.0], "elements": "O O O O Si Si O Si Si Si Si O O Si O O O O Si O O O Si O O O Si Si O Si Si Si Si O O O O Si O O O Si O Si O O O O Si O O O O O O Si Si O Si O O O O O Si O O O O Si O O Hf O O O O O O O O O O O O O O Hf O Hf O Hf O O Hf O O O O O Hf Hf O Hf O O O O O Hf O Hf Hf Hf O Hf O Hf O Hf O O O O O O Hf Hf Hf O Hf O O O Hf Hf Hf O O O O Hf Hf O Al O Pb Pb O O Al O Al O Al Al O O O O O O Al", "tags": "1110011010111111010010010010010001010111011110111000001101001110101001011121111211222112221122121211212122222221122212121212111222121121211211121111111111111111111", "positions_angstrom": [[0.682, 6.324, 10.324], [2.058, 2.414, 15.757], [1.614, 3.617, 10.877], [1.158, 9.436, 7.399], [10.282, 9.322, 8.205], [7.672, 7.179, 11.99], [3.506, 2.097, 12.002], [3.871, 9.848, 6.713], [0.705, 5.514, 13.433], [7.702, 5.45, 6.664], [3.543, 0.367, 9.552], [6.437, 6.716, 11.02], [0.102, 9.067, 9.772], [2.093, 4.069, 15.723], [4.488, 0.173, 13.581], [10.136, 4.622, 12.536], [6.388, 6.367, 6.465], [0.95, 1.559, 12.386], [8.786, 3.986, 9.058], [4.925, 8.612, 6.543], [10.342, 4.28, 9.102], [4.45, 1.598, 9.034], [5.206, 7.167, 7.226], [9.806, 8.95, 15.395], [5.641, 7.363, 8.791], [8.546, 9.056, 5.625], [2.783, 7.18, 12.147], [4.771, 2.083, 7.521], [7.656, 3.997, 5.93], [1.104, 4.82, 9.887], [1.164, 9.407, 5.787], [3.706, 4.853, 8.121], [9.131, 0.048, 6.028], [4.787, 5.035, 9.381], [3.899, 6.18, 7.186], [8.303, 3.94, 10.624], [9.299, 10.493, 7.658], [8.556, 4.38, 12.185], [6.147, 1.481, 12.168], [3.8, 6.948, 10.895], [9.624, 7.906, 7.744], [10.167, 0.724, 12.911], [3.528, 7.914, 13.368], [7.486, 1.689, 13.039], [4.307, 10.365, 10.914], [0.422, 7.996, 5.379], [2.125, 1.049, 10.039], [9.099, 7.529, 11.25], [5.159, 6.496, 10.074], [3.931, 3.467, 7.289], [6.352, 2.299, 7.389], [4.395, 0.877, 6.478], [0.125, 0.099, 5.321], [2.744, 9.601, 5.528], [8.221, 6.364, 15.848], [2.032, 2.115, 11.296], [9.46, 7.758, 6.109], [1.452, 8.129, 11.803], [7.792, 2.586, 6.735], [8.871, 6.288, 5.889], [7.884, 5.732, 12.733], [7.78, 3.299, 13.144], [7.252, 8.255, 13.08], [8.246, 1.367, 5.746], [4.627, 0.91, 12.154], [8.867, 2.793, 7.947], [0.155, 6.952, 13.932], [2.251, 5.004, 8.82], [7.91, 5.144, 8.27], [0.146, 7.795, 10.802], [3.472, 9.816, 8.301], [10.179, 9.655, 12.731], [2.182, 2.272, 18.132], [8.629, 4.515, 17.884], [1.533, 9.476, 23.676], [0.684, 6.825, 16.699], [4.326, 9.54, 15.806], [8.933, 0.324, 17.477], [5.733, 2.464, 19.858], [6.776, 5.978, 23.679], [3.435, 9.419, 20.004], [6.224, 4.851, 16.668], [1.848, 7.726, 21.859], [9.591, 9.481, 23.626], [9.587, 5.985, 23.633], [8.731, 9.49, 19.858], [2.967, 2.678, 19.99], [5.628, 0.728, 23.247], [4.378, 4.236, 21.666], [8.22, 5.982, 22.157], [5.988, 9.398, 19.768], [4.67, 7.638, 19.469], [4.378, 0.728, 21.661], [7.104, 4.23, 21.863], [7.245, 6.032, 18.013], [7.102, 0.73, 21.863], [5.738, 5.736, 19.354], [4.334, 5.988, 23.624], [0.987, 8.177, 18.966], [4.003, 3.46, 17.791], [5.632, 4.23, 23.25], [4.964, 0.657, 19.584], [7.102, 7.73, 21.865], [4.613, 4.032, 19.616], [1.851, 0.728, 21.859], [9.63, 0.73, 21.673], [9.59, 2.48, 23.628], [6.777, 9.48, 23.679], [1.848, 4.232, 21.853], [2.966, 9.478, 22.143], [4.335, 9.481, 23.616], [9.738, 0.876, 19.349], [2.258, 9.619, 18.309], [0.385, 0.728, 23.254], [9.629, 4.232, 21.674], [5.628, 7.729, 23.251], [1.803, 9.836, 14.449], [0.386, 4.229, 23.254], [3.547, 4.639, 15.379], [0.383, 7.727, 23.257], [1.105, 0.353, 19.437], [1.532, 5.975, 23.677], [8.363, 6.019, 19.972], [1.533, 2.482, 23.67], [5.386, 2.371, 15.562], [6.131, 0.525, 17.771], [5.709, 0.469, 15.779], [2.968, 5.98, 22.146], [8.218, 9.48, 22.155], [4.335, 2.481, 23.615], [9.619, 4.136, 19.523], [6.776, 2.48, 23.674], [7.256, 9.48, 16.014], [3.568, 0.753, 18.152], [8.22, 2.48, 22.153], [9.773, 7.566, 19.645], [2.967, 2.481, 22.141], [8.586, 2.436, 20.06], [0.393, 5.763, 19.508], [9.63, 7.727, 21.673], [3.24, 5.977, 19.906], [1.837, 6.312, 18.19], [7.335, 9.425, 18.17], [4.377, 7.728, 21.663], [8.801, 10.433, 15.642], [2.116, 5.764, 12.649], [6.29, 7.501, 14.926], [8.235, 4.068, 15.703], [1.712, 4.38, 17.303], [1.344, 0.379, 16.995], [0.405, 8.698, 13.973], [8.76, 7.721, 17.876], [9.624, 7.384, 16.23], [10.155, 0.987, 14.611], [4.837, 3.838, 16.27], [1.306, 0.837, 15.354], [0.926, 4.552, 14.719], [8.808, 1.236, 12.224], [7.502, 0.946, 14.517], [6.142, 7.764, 17.896], [3.322, 7.763, 17.954], [0.246, 2.665, 18.721], [3.506, 9.384, 14.283]]}, "structure_after_r2SCAN": {"cell_angstrom": [10.5, 10.5, 29.0], "elements": "O O O O Si Si O Si Si Si Si O O Si O O O O Si O O O Si O O O Si Si O Si Si Si Si O O O O Si O O O Si O Si O O O O Si O O O O O O Si Si O Si O O O O O Si O O O O Si O O Hf O O O O O O O O O O O O O O Hf O Hf O Hf O O Hf O O O O O Hf Hf O Hf O O O O O Hf O Hf Hf Hf O Hf O Hf O Hf O O O O O O Hf Hf Hf O Hf O O O Hf Hf Hf O O O O Hf Hf O Al O Pb Pb O O Al O Al O Al Al O O O O O O Al", "tags": "1110011010111111010010010010010001010111011110111000001101001110101001011121111211222112221122121211212122222221122212121212111222121121211211121111111111111111111", "positions_angstrom": [[0.707, 6.303, 10.31], [2.0, 2.178, 15.569], [1.644, 3.555, 10.852], [1.158, 9.436, 7.399], [10.282, 9.322, 8.205], [7.677, 7.064, 11.959], [3.398, 1.953, 12.07], [3.871, 9.848, 6.713], [0.664, 5.338, 13.328], [7.702, 5.45, 6.664], [3.534, 0.365, 9.532], [6.438, 6.62, 10.992], [0.103, 9.038, 9.774], [2.047, 3.827, 15.565], [4.446, -0.037, 13.544], [10.101, 4.477, 12.402], [6.388, 6.367, 6.465], [0.816, 1.455, 12.266], [8.786, 3.986, 9.058], [4.925, 8.612, 6.543], [10.336, 4.256, 9.153], [4.45, 1.598, 9.034], [5.206, 7.167, 7.226], [9.743, 8.728, 15.234], [5.641, 7.363, 8.791], [8.546, 9.056, 5.625], [2.769, 7.04, 12.117], [4.771, 2.083, 7.521], [7.656, 3.997, 5.93], [1.121, 4.789, 9.899], [1.164, 9.407, 5.787], [3.706, 4.853, 8.121], [9.131, 0.048, 6.028], [4.808, 5.006, 9.351], [3.899, 6.18, 7.186], [8.223, 3.846, 10.577], [9.299, 10.493, 7.658], [8.508, 4.249, 12.13], [6.048, 1.383, 12.156], [3.79, 6.874, 10.863], [9.624, 7.906, 7.744], [10.077, 0.553, 12.785], [3.529, 7.705, 13.363], [7.421, 1.529, 12.974], [4.256, 10.301, 10.882], [0.422, 7.996, 5.379], [2.103, 1.019, 9.987], [9.085, 7.403, 11.189], [5.162, 6.459, 10.051], [3.931, 3.467, 7.289], [6.352, 2.299, 7.389], [4.395, 0.877, 6.478], [0.125, 0.099, 5.321], [2.744, 9.601, 5.528], [8.197, 6.093, 15.715], [1.97, 2.034, 11.271], [9.46, 7.758, 6.109], [1.443, 8.033, 11.843], [7.792, 2.586, 6.735], [8.871, 6.288, 5.889], [7.859, 5.601, 12.694], [7.759, 3.134, 13.068], [7.26, 8.127, 13.058], [8.246, 1.367, 5.746], [4.543, 0.786, 12.165], [8.867, 2.793, 7.947], [0.084, 6.763, 13.825], [2.251, 5.004, 8.82], [7.91, 5.144, 8.27], [0.132, 7.757, 10.796], [3.472, 9.816, 8.301], [10.129, 9.487, 12.571], [2.147, 2.0, 17.982], [8.569, 4.221, 17.751], [1.507, 9.192, 23.508], [0.656, 6.605, 16.549], [4.214, 9.35, 15.779], [8.89, 0.054, 17.332], [5.696, 2.201, 19.699], [6.749, 5.694, 23.511], [3.398, 9.142, 19.826], [6.18, 4.605, 16.509], [1.821, 7.442, 21.692], [9.564, 9.197, 23.459], [9.561, 5.701, 23.466], [8.698, 9.214, 19.705], [2.933, 2.403, 19.826], [5.602, 0.444, 23.08], [4.352, 3.952, 21.498], [8.194, 5.698, 21.989], [5.956, 9.125, 19.628], [4.635, 7.364, 19.302], [4.351, 0.445, 21.493], [7.077, 3.946, 21.696], [7.218, 5.768, 17.868], [7.076, 0.446, 21.695], [5.707, 5.463, 19.197], [4.307, 5.704, 23.456], [0.97, 7.907, 18.824], [3.962, 3.202, 17.624], [5.605, 3.946, 23.083], [4.926, 0.392, 19.434], [7.075, 7.446, 21.698], [4.578, 3.764, 19.45], [1.824, 0.444, 21.691], [9.604, 0.446, 21.505], [9.563, 2.196, 23.46], [6.75, 9.196, 23.511], [1.822, 3.948, 21.686], [2.939, 9.194, 21.975], [4.308, 9.197, 23.448], [9.719, 0.596, 19.198], [2.233, 9.348, 18.131], [0.359, 0.444, 23.086], [9.603, 3.948, 21.506], [5.601, 7.445, 23.084], [1.739, 9.636, 14.314], [0.36, 3.945, 23.087], [3.503, 4.384, 15.216], [0.357, 7.443, 23.09], [1.087, 0.084, 19.274], [1.506, 5.691, 23.51], [8.332, 5.752, 19.81], [1.506, 2.198, 23.502], [5.353, 2.134, 15.41], [6.114, 0.278, 17.662], [5.643, 0.238, 15.693], [2.942, 5.696, 21.978], [8.192, 9.196, 21.987], [4.309, 2.197, 23.447], [9.587, 3.853, 19.366], [6.75, 2.196, 23.507], [7.18, 9.24, 15.875], [3.541, 0.492, 17.998], [8.194, 2.196, 21.986], [9.747, 7.291, 19.476], [2.941, 2.197, 21.973], [8.562, 2.154, 19.9], [0.352, 5.488, 19.327], [9.604, 7.443, 21.505], [3.204, 5.7, 19.739], [1.805, 6.05, 18.032], [7.299, 9.156, 18.038], [4.351, 7.444, 21.495], [8.726, 10.193, 15.507], [2.084, 5.619, 12.569], [6.245, 7.239, 14.824], [8.189, 3.78, 15.593], [1.67, 4.129, 17.142], [1.308, 0.15, 16.848], [0.36, 8.512, 13.809], [8.736, 7.465, 17.711], [9.596, 7.139, 16.047], [10.077, 0.765, 14.482], [4.794, 3.596, 16.112], [1.226, 0.62, 15.217], [0.877, 4.344, 14.582], [8.696, 1.036, 12.116], [7.453, 0.753, 14.43], [6.112, 7.496, 17.746], [3.3, 7.483, 17.783], [0.211, 2.393, 18.559], [3.446, 9.186, 14.24]]}, "run_times": ["melt and quench of 2 cells with the learned potential PET-MAD, 64 runs (163 atoms): 2,264 to 5,360 s each on 4 vCPUs (AMD EPYC, Intel Xeon).", "r²SCAN relaxation, 128 runs (163 atoms): 98 to 851 s each on 16 vCPUs (AMD EPYC, Intel Xeon).", "HSE06 single point, 4 runs (163 atoms): 408 to 839 s each on 16 vCPUs (AMD EPYC, Intel Xeon)."]}